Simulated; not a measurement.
{"formula": "P2N6H10S", "space_group": "P2_1/c", "property": "Bader charges", "method": {"name": "r²SCAN+rVV10, with Bader's analysis of the density", "program": "our DFT code", "known_error": "In our tests on over 100 crystals, our DFT code's and VASP's mean charges of an element differed by 0.01 e in the median, and by about 0.3 e at most, in perchlorates, where our DFT code's match a calculation with all the electrons."}, "notes": ["Sites are numbered by element in the order of the structure's list, and are given only where an element's atoms differ by 0.05 e or more.", "A Bader charge is not an oxidation state: in a salt it's usually smaller, and in an alloy it also counts how the atoms share the space.", "Our own script averages the atoms' charges, and gives any maximum of the density on a bond between two like atoms of a non-metal or metalloid to those atoms.", "The remaining notes are on the crystal's structure and ground state.", "In a crystal of molecules, the gap in r²SCAN+rVV10 was typically 35 to 45% narrower than by G₀W₀ in our tests."], "values": {"mean_charges_e": {"P": 3.45, "N": -1.72, "H": 0.45, "S": -1.06}, "charges_of_unlike_sites_e": {"P1": 3.21, "P2": 3.69, "N1": -1.64, "N2": -1.61, "N3": -2.19, "N4": -1.64, "N5": -1.66, "N6": -1.61, "H1": 0.45, "H2": 0.45, "H3": 0.47, "H4": 0.43, "H5": 0.45, "H6": 0.45, "H7": 0.45, "H8": 0.48, "H9": 0.44, "H10": 0.43}, "mean_basin_volumes_Å3": {"P": 4.2, "N": 17.3, "H": 3.3, "S": 31.8}}, "structure": {"cell": {"a": 9.954, "b": 7.555, "c": 9.862, "beta": 107.38}, "sites": [["P", "4e", 0.1345, 0.0851, 0.2152], ["P", "4e", 0.3074, 0.6985, 0.6583], ["N", "4e", 0.0125, 0.5631, 0.2424], ["N", "4e", 0.0803, 0.2203, 0.0761], ["N", "4e", 0.1689, 0.6159, 0.6813], ["N", "4e", 0.2995, 0.5895, 0.1267], ["N", "4e", 0.339, 0.6026, 0.523], ["N", "4e", 0.4389, 0.6881, 0.8076], ["H", "4e", -0.0053, 0.1758, -0.0031], ["H", "4e", 0.0186, 0.0389, 0.6769], ["H", "4e", 0.0581, 0.6766, 0.2208], ["H", "4e", 0.1569, 0.242, 0.5329], ["H", "4e", 0.2691, 0.542, 0.0261], ["H", "4e", 0.263, 0.5242, 0.4601], ["H", "4e", 0.2971, 0.4998, 0.2027], ["H", "4e", 0.3993, 0.6631, 0.4693], ["H", "4e", 0.4516, 0.5649, 0.8517], ["H", "4e", 0.4687, 0.2347, 0.7032], ["S", "4e", 0.2975, 0.2078, 0.3538]], "relaxed_in": "r²SCAN+rVV10", "starting_structure": "a calculated one from the Materials Project"}, "ground_state": {"method": "r²SCAN+rVV10", "program": "our DFT code", "energy_above_hull_meV_per_atom": 0, "magnetic_order": "none"}, "run_times": {"this_property": ["Our DFT code, r²SCAN+rVV10 single point with Bader charges (76 atoms, 60 k-points): 47 s on 16 vCPUs (Intel Xeon)."]}}